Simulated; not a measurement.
{"formula": "Sc6N5", "space_group": "C2/m", "property": "surface energy and work function", "of": {"face": "(1 0 -1)", "termination": "Sc, with Sc4N5 at 0.10 Å beneath it as cut"}, "method": {"name": "r²SCAN on a slab", "program": "dft", "known_error": "In our r²SCAN tests, work functions were 0.2 eV too low on average and up to 0.7 (37 faces of 16 crystals), and five elements' mean surface energies within 21% of measurement; compounds' are untested."}, "notes": ["The surface stress is rough: in our test on one face of a metal, it went from 0.8 to 1.9 N/m with the mesh and the thickness.", "The cut breaks 39.3 Sc–Sc (3.12 to 3.34 Å) and 16.4 Sc–N (2.16 to 2.29 Å) bonds per nm², for the two new faces together.", "The slab is bare and stoichiometric. A learned potential (PET-OMat) chose its cut and starting positions, from which r²SCAN relaxed it. A reconstruction may have been missed, and no other thickness was tried."], "values": {"surface_energy_J_per_m2": 1.37, "work_function_eV": 2.5, "tensile_surface_stress_averaged_over_directions_N_per_m": 2.8, "outer_atoms_move_out_from_slab_middle_A": {"Sc": -0.04}}, "structure": {"cell": {"a": 5.537, "b": 9.57, "c": 5.535, "beta": 109.65}, "sites": [["Sc", "4i", 0.2388, 0, 0.7618], ["Sc", "8j", 0.2411, 0.1741, 0.2462], ["N", "2a", 0, 0, 0], ["N", "4g", 0, 0.3333, 0], ["N", "4h", 0, 0.1668, 0.5]], "relaxed_in": "r²SCAN", "starting_structure": "a calculated one, made by putting other elements into a structure from the Materials Project or the Crystallography Open Database and relaxing it with the learned potential PET-OMat", "slab": {"atoms": 55, "thickness_A": 11.3, "surface_cell": {"a": 6.38, "b": 9.57, "gamma": 90.0}}}, "ground_state": {"method": "r²SCAN", "program": "dft", "energy_above_hull_meV_per_atom": 0, "magnetic_order": "none"}, "run_times": {"this_property": ["The learned potential PET-OMat, first guess at the structure, which DFT may not use (11 atoms): 8 s on 4 vCPUs (Intel Xeon).", "The learned potential PET-OMat, screening and relaxations of candidate slabs, 3 runs (at most 112 atoms): from 30 s (1 face) to 3.9 min (17 faces) on 16 vCPUs (AMD EPYC), summing to 5.2 min.", "r²SCAN relaxation in a fixed cell (55 atoms, 24 k-points, cell with vacuum, 5 steps): 35 s on 16 vCPUs (AMD EPYC).", "r²SCAN relaxation in a fixed cell (55 atoms, 24 k-points, cell with vacuum, 5 steps): 4 s on one H100 GPU.", "r²SCAN single point, 4 runs: from 39 s (11 atoms, 1,566 k-points) to 74 s (55 atoms, 54 k-points, cell with vacuum) on 16 vCPUs (AMD EPYC), summing to 3.9 min.", "r²SCAN relaxation in a fixed cell (66 atoms, 24 k-points, cell with vacuum, 5 steps): 86 s on 16 vCPUs (AMD EPYC).", "r²SCAN single point, 2 runs: 65 s (22 atoms, 756 k-points) and 85 s (66 atoms, 54 k-points, cell with vacuum) on 16 vCPUs (AMD EPYC).", "Together these used 3.6 vCPU-hours and 4 s of an H100.", "These runs were for 3 cuts of its faces together."]}}